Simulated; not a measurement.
{"formula": "Na2PaU2Se6", "space_group": "C2/m", "property": "magnetic ground state among collinear orders", "method": {"name": "r²SCAN+rVV10", "program": "dft", "known_error": "On compounds of Ce, Yb and the actinides in our tests, it told rightly whether a magnet has a net moment or is an antiferromagnet in 29 of 41, and gave moments to 30 of 43 that have no magnetic order. Its competing phases and elements may have used any of our builds. Put on one zero, their energies agreed within 0.13 meV per atom in nine of ten, but about one magnetic run in fifty ended in another state."}, "notes": ["The moments are spins alone, and a site's is that within a sphere whose radius is about 0.4 of its atom's shortest bond.", "A label such as Se1 counts that element's sites, in the structure's order.", "The values with spin–orbit coupling rest on a further run, with no atom moved and the spins started along c. All the others leave it out. A small change in an actinide's spin doesn't show that the coupling matters little.", "Few compounds of Pa have been made, so a missing competing phase is likelier than usual.", "A partly filled 5f shell has several states in r²SCAN, and a calculation can end in one that is up to 0.1 eV per atom above the lowest, with another gap and another ranking of the magnetic orders.", "The moments on protactinium and uranium are the spins alone, without the orbital moment, which opposes the spin and is usually as large or larger. The real moments on protactinium and uranium, and their order, may be quite different, or they may vanish.", "r²SCAN puts the filled 5f levels of protactinium and uranium too high and the empty ones too low, so the real gap may be much wider than r²SCAN's.", "The ground state's two gaps alone don't show whether spin–orbit coupling has inverted the bands.", "With spin–orbit coupling a gap in r²SCAN+rVV10 is usually too narrow, unless the bands are inverted, so it needn't be nearer the real one than the gap without."], "caution": "Some of these results are doubtful; see the notes after them.", "values": {"magnetic_order": "ferromagnetic", "kind_of_order_is_decided_in_this_method": false, "net_moment_μB_per_formula_unit": 7.0, "magnetisation_T": 0.26, "site_moments_μB": {"Pa": 1.09, "U": 2.58, "Se1": -0.04, "Se2": -0.04}, "with_spin_orbit": {"sizes_of_spin_moments_μB": {"Pa": 1.0, "U": 2.44}, "net_spin_moment_μB_per_formula_unit": 6.72}, "without_it_on_the_same_k_points": {"sizes_of_spin_moments_μB": {"Pa": 1.09, "U": 2.58}, "net_spin_moment_μB_per_formula_unit": 7.0}, "list_of_orders": [{"order": "parallel spins", "energy_meV_per_magnetic_atom": 0}, {"order": "spins opposed in none of the U–U pairs at 4.14 Å, none of the Pa–U pairs at 4.19 Å, all at 7.29 Å and all of the Pa–Pa pairs at 7.30 Å", "energy_meV_per_magnetic_atom": 0.1}, {"order": "spins opposed in none of the U–U pairs at 4.14 Å, 1/3 of the Pa–U pairs at 4.19 Å, half at 7.29 Å and all of the Pa–Pa pairs at 7.30 Å", "energy_meV_per_magnetic_atom": 14.4}, {"order": "spins opposed in all of the U–U pairs at 4.14 Å, 1/3 of the Pa–U pairs at 4.19 Å, half at 7.29 Å and none of the Pa–Pa pairs at 7.30 Å", "energy_meV_per_magnetic_atom": 19.1}]}, "structure": {"cell": {"a": 7.275, "b": 12.532, "c": 7.298, "beta": 109.32}, "sites": [["Na", "4g", 0, 0.1686, 0], ["Pa", "2c", 0, 0, 0.5], ["U", "4h", 0, 0.335, 0.5], ["Se", "4i", 0.2456, 0, 0.2625], ["Se", "8j", 0.2415, 0.1647, 0.7359]], "relaxed_in": "r²SCAN+rVV10", "starting_structure": "a calculated one from the Alexandria database"}, "ground_state": {"method": "r²SCAN+rVV10", "program": "dft", "energy_above_hull_meV_per_atom": 50}, "notes_on_the_results": {"notes": ["By their coarse meshes of k-points, the list's energies can be several meV off.", "The magnetic order is undecided, since the lowest states are too close to rank with confidence. One of them has opposed spins and no net moment, and the values are for another.", "This is the lowest state found from 17 collinear starts. The list's distances and energies, per Pa or U atom, are from rougher runs with fewer k-points, on the structure relaxed from parallel spins. With the full k-points, and relaxed only where that promised a gain, the best other state lies 0.2 meV per Pa or U atom higher. The gap depends on the order: in r²SCAN+rVV10 and on the same k-points, another state, with opposed spins and no net moment, has a gap that is 0.13 eV wider. The list leaves out further states, from +19.2 up."]}}